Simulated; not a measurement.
{"formula": "LiMo2O5(AsO4)", "space_group": "Pmmn", "property": "large polarons", "method": {"name": "r²SCAN, by Fröhlich's model and Feynman's solution of it, from the band masses, the Born charges and the vibrations at Γ", "program": "dft", "known_error": "In our tests on six simple semiconductors and halides, the electrons' coupling lay within 20% of the value that follows from measurements in five (listed by Devreese, arXiv:cond-mat/0004497) and was half of it in CuCl (whose measured phonon we took from memory), and holes, edges of d or f bands and compounds of Pb, Bi or Po weren't tested."}, "notes": ["Spin–orbit coupling is left out. Where an edge is made of the levels of As, other than s levels, it can change that carrier's mass severalfold, and the other values change with the mass.", "Masses are in electron masses, at the polar phonons' energy from each band edge, and α is the Fröhlich coupling. The model leaves out short-range forces, which can trap a carrier whatever its α.", "Here k is in the reciprocal vectors of the cell that is given.", "The remaining notes are on the crystal's structure and ground state.", "In a wide-gap oxide of Ti, V, Nb, Ta, Mo or W, the gap in r²SCAN is typically 0 to 15% below the measured edge of absorption, by our tests."], "caution": "Some of these results are doubtful; see the notes after them.", "structure": {"origin_choice": 2, "cell": {"a": 5.462, "b": 7.585, "c": 8.892}, "sites": [["Li", "2a", 0.25, 0.25, 0.1082], ["Mo", "4e", 0.25, 0.0398, 0.7617], ["As", "2b", 0.25, 0.75, 0.4566], ["O", "2a", 0.25, 0.25, 0.883], ["O", "4e", 0.25, 0.562, 0.5592], ["O", "4f", 0.007, 0.25, 0.6459], ["O", "8g", 0.0055, 0.5683, 0.8348]], "relaxed_in": "r²SCAN", "starting_structure": "a measured one from the Crystallography Open Database"}, "values": {"electron_frohlich_coupling": 4.42, "electron_polaron_binding_meV": 308, "electron_polaron_mass_m_e": null, "hole_frohlich_coupling": null, "hole_polaron_binding_meV": null, "hole_polaron_mass_m_e": null, "mean_longitudinal_polar_phonon_meV": 65}, "ground_state": {"method": "r²SCAN", "program": "dft", "energy_above_hull_meV_per_atom": 19, "magnetic_order": "none"}, "notes_on_the_results": {"notes": ["ε∞ is 3.33 and ε₀ is 8.27, and 1/ε∞ − 1/ε₀, as a mean over directions, is 0.178. The longitudinal polar modes that screen most lie between 35 and 127 meV. One mean stands for them only roughly.", "Electrons, at a point near k = (0, 0.43, 0.48): the conductivity mass is 2.2, and α uses ⟨√m⟩² = 2.7, over 2 bands. Summed over the polar modes, α is 4.42, and with a mean phonon of 65 meV the length √(ħ/2mω) is 4.6 Å. The polaron is bound by 308 meV, and its mass is 9.8. With the band's anisotropy, the coupling adds to the polaron's mass, to first order, as α = 5.74 would in a round band. The bands' mixing, which is left out, would make the polaron heavier. By direction and band, the masses run from about 0.80 to 39 or more, so one mass stands for them only roughly. The polaron's mass counts as no value, since at so strong a coupling it rises steeply with any error in α, and the carrier may trap itself.", "Holes, at Γ: the conductivity mass is 3.7, and α uses ⟨√m⟩² = 6.5. Summed over the polar modes, α is 6.66, and with a mean phonon of 68 meV the length √(ħ/2mω) is 2.9 Å. The polaron is bound by 521 meV, and its mass is 290. With the band's anisotropy, the coupling adds to the polaron's mass, to first order, as α = 13.38 would in a round band. By direction and band, the masses run from about 1.2 to 160 or more, so one mass stands for them only roughly. The polaron's binding and mass are unsure, since so strongly coupled a carrier may well trap itself and hop, which a large polaron's model doesn't describe. Many carriers would lie further from the edge than the band was followed, so the conductivity mass and the polaron's mass are rough. None of these numbers for the holes counts as a value, since in some directions their band turns back short of the energy at which its mass is fitted, so that the fitted masses jump from one direction to the next.", "Each band within 0.12 eV of an edge is calculated out to 0.4 Å⁻¹ from it, and interpolated smoothly between the calculated directions. The conductivity mass is from the carriers' mean squared speed in those bands, by Boltzmann's weights. Their kT is set to two fifths of the phonons' energy, so that a parabolic band's current would be carried at that energy.", "For the coupling and the range of masses, a band is taken as a parabola in each direction, which understates α and the polaron's mass where it flattens further out. Where it doesn't reach the phonons' energy, the parabola is fitted where it comes nearest to that, and is rough. In the coupling, a split-off band counts by its Boltzmann factor at 300 K, or is left out if it's over 0.04 eV away and flat in some direction. A polaron's mass is the conductivity mass times the factor that Feynman's whole solution gives for the ellipsoid that best fits its band.", "The lowest vibration at Γ, at 7 cm⁻¹, is too near zero to tell whether the crystal would distort."]}, "run_times": {"this_property": ["r²SCAN DFPT Γ-point phonons, permittivity and Born charges with their ground state (26 atoms, 24 k-points, further k-points of its own for the field's response): 85 s on 16 vCPUs (Intel Xeon).", "r²SCAN single point with band energies, 2 runs (26 atoms, 24 k-points): 22 s (bands at 56 k-points) and 29 s (bands at 204 k-points) on 16 vCPUs.", "r²SCAN single point with band energies (26 atoms, 24 k-points, bands at 1 k-point): 16 s on 4 vCPUs (Intel Xeon).", "Together these used 37 vCPU-minutes."]}}